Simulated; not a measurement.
{"formula": "Y2Ir3Pd2B4", "space_group": "Fmmm", "property": "Mössbauer parameters", "of": {"nucleus": "193Ir"}, "method": {"name": "r²SCAN", "program": "dft", "known_error": "These runs use's own PAW data, which differ from the ground state's."}, "notes": ["Spin–orbit coupling is left out, which can move the gradients at and beside Ir. In our tests it moved some heavy elements' by next to nothing, and Bi's in Bi₂Se₃ by over half.", "Where the asymmetry is near 1, the signs and Vzz's axis say little."], "structure": {"cell": {"a": 5.392, "b": 9.99, "c": 11.375}, "sites": [["Y", "8i", 0, 0, 0.3527], ["Ir", "4a", 0, 0, 0], ["Ir", "8f", 0.25, 0.25, 0.25], ["Pd", "8e", 0.25, 0.25, 0], ["B", "16m", 0, 0.1456, 0.1408]], "relaxed_in": "r²SCAN", "starting_structure": "a calculated one from the Open Quantum Materials Database"}, "values": {"sites": {"Ir1": {"isomer_shift_mm_per_s": 0.51, "quadrupole_splitting_mm_per_s": -2.92, "Vzz_1e21_V_per_m2": -16.5, "asymmetry": 0.97, "Vzz_axis": "along c"}, "Ir2": {"isomer_shift_mm_per_s": 0.96, "quadrupole_splitting_mm_per_s": 3.22, "Vzz_1e21_V_per_m2": 20.9, "asymmetry": 0.01, "Vzz_axis": "along c"}}, "mean_isomer_shift_mm_per_s": 0.81}, "ground_state": {"method": "r²SCAN", "program": "dft", "energy_above_hull_meV_per_atom": 81, "magnetic_order": "none"}, "notes_on_the_results": {"notes": ["The parameters are for atoms at rest. Velocities are for the γ ray of 73 keV. The splitting has the sign of eQVzz, for the ground level's tabulated quadrupole moment Q of +751 mb (Stone, IAEA, INDC(NDS)-0833, 2021). A site's number counts its element's sites in the structure's order.", "By Löwdin's projections in the DFT code, Ir1's d orbitals hold 7.89 electrons, and dxy + dx²−y² − (dxz + dyz)/2 − dz² is +0.20, with z along the axis of Vzz; Ir2's d orbitals hold 7.80 electrons, and dxy + dx²−y² − (dxz + dyz)/2 − dz² is −0.02, with z along the axis of Vzz. These counts move charge from anions to cations, so they compare only between sites with like neighbours, and to about 0.03 electron. A positive imbalance makes Vzz more positive, but uneven p orbitals, which aren't counted, often outweigh it.", "The isomer shift is against Ir metal, from the density at the nucleus by a straight line that is fitted to the measured shifts of 7 sites. So few sites make the known error itself unsure, and five of them are complex ions, which we calculated in salts of our own choice."]}, "run_times": {"this_property": ["r²SCAN single point with electric field gradients (11 atoms, 1,372 k-points): 2.2 min on 4 vCPUs (Intel Xeon).", "r²SCAN single point with electric field gradients on a coarser k-mesh as a check (11 atoms, 640 k-points): 25 s on 4 vCPUs (Intel Xeon).", "r²SCAN single point (11 atoms, 640 k-points): 48 s on 4 vCPUs (Intel Xeon).", "Together these used 14 vCPU-minutes."]}}